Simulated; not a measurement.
{"formula": "C10H18O4S2", "space_group": "P2_1/c", "property": "spin–orbit splittings at the band edges", "method": {"name": "r²SCAN with spin–orbit coupling", "program": "dft", "known_error": "In our tests on 11 semiconductors with no atom heavier than tellurium, r²SCAN's split-off energies were typically 5% under the measured ones (in Carrier and Wei, arXiv:cond-mat/0403409), while its gaps are usually too narrow, and its spin splittings have had only one test against measurement (Sakano et al., arXiv:1205.3005)."}, "notes": ["The bands, and so the gap, were made self-consistent with spin–orbit coupling, with no atom moved.", "The crystal has an inversion, which with time reversal keeps every level twofold, so no band's spins are split.", "Coordinates of k are in the reciprocal axes of the conventional cell.", "The remaining notes are on the crystal's structure and ground state.", "In a crystal of molecules, the gap in r²SCAN+rVV10 was typically 35 to 45% narrower than by G₀W₀ in our tests."], "structure": {"cell": {"a": 5.618, "b": 10.542, "c": 11.891, "beta": 117.89}, "sites": [["C", "4e", 0.1029, 0.0293, 0.0305], ["C", "4e", 0.1411, 0.2509, 0.2187], ["C", "4e", 0.3288, 0.0403, 0.323], ["C", "4e", 0.3546, 0.7196, 0.1546], ["C", "4e", 0.3738, 0.1573, 0.26], ["H", "4e", 0.051, 0.7059, 0.3438], ["H", "4e", 0.1351, 0.2168, 0.8045], ["H", "4e", 0.1354, 0.5047, 0.7625], ["H", "4e", 0.1706, 0.1666, 0.6716], ["H", "4e", 0.1892, 0.6517, 0.1244], ["H", "4e", 0.3263, 0.072, 0.4098], ["H", "4e", 0.3153, 0.7008, 0.702], ["H", "4e", 0.3648, 0.7557, 0.0711], ["H", "4e", 0.4905, 0.5289, 0.849], ["O", "4e", 0.3947, 0.2212, 0.0477], ["O", "4e", 0.385, 0.5196, 0.3473], ["S", "4e", 0.3999, 0.11, 0.1195]], "relaxed_in": "r²SCAN+rVV10", "starting_structure": "a measured one from the Crystallography Open Database"}, "values": {"r²SCAN_gap_without_the_coupling_eV": 4.82, "r²SCAN_gap_with_the_coupling_eV": 4.82, "valence_top_at": "near k = (0.42, 0, 0.04)", "conduction_bottom_at": "Γ", "valence_spin_splitting_meV": 0, "valence_spin_splitting_coefficient_α_eV_Å": 0, "conduction_spin_splitting_meV": 0, "conduction_spin_splitting_coefficient_α_eV_Å": 0}, "ground_state": {"method": "r²SCAN+rVV10", "program": "dft", "energy_above_hull_meV_per_atom": 224, "magnetic_order": "none"}, "notes_on_the_results": {"notes": ["Without the coupling, neither edge is a threefold level that lies clear of the other bands, so no split-off energy is given."]}, "run_times": {"this_property": ["r²SCAN single point, 2 runs (68 atoms): 7 s (16 k-points) and 15 s (72 k-points) on 16 vCPUs (AMD EPYC).", "r²SCAN single point with band energies, 3 runs (68 atoms, 16 k-points): from 9 s (bands at 15 k-points) to 21 s (bands at 69 k-points) on 16 vCPUs (AMD EPYC), summing to 42 s.", "r²SCAN+SOC single point with band energies (68 atoms, 16 k-points, with a search for the band edges over many further k-points): 28 s on 16 vCPUs (AMD EPYC).", "Together these used 25 vCPU-minutes."]}}